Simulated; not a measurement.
{"subject": "Ge with Sb on 1.85% of the Ge sites (8.1×10²⁰ cm⁻³)", "series": ["Dopants on 1.85% of the Ge sites of Ge (8.1×10²⁰ cm⁻³)", "Sb in Ge"], "host": {"name": "Ge", "space_group": "Fd-3m", "conventional_vectors_ang": {"a": [5.676, 0.0, 0.0], "b": [0.0, 5.676, 0.0], "c": [0.0, 0.0, 5.676]}, "about": "Its lattice was relaxed beforehand in our DFT code, with r²SCAN. Its conduction edge is taken at L, whose valleys hold nearly all of its electrons, though at this lattice most of these methods put the valley at Γ a little lower.", "conduction_edge_at": "L", "valence_edge_at": "Γ"}, "cell": {"about": "One neutral dopant in a periodic cell with the undoped lattice, so the dopants form an ordered array, all of them substitutional, with no pairs, clusters or compensating defects. It doesn't show whether so much can be dissolved, or how much of it would be active in a real sample. In particular, one neutral dopant can't form a negative DX centre by taking another's electron.", "formula": "Ge53Sb", "nearest_dopants_apart_ang": 12.0, "vectors_ang": [[0.0, 8.515, 8.515], [8.515, 0.0, 8.515], [8.515, 8.515, 0.0]]}, "structure": {"method": "r²SCAN in VASP 6.6.1 (our patched build), on a k-mesh of 3×3×3, through Γ, with our own optimiser. PBEsol first relaxed 6 starts with no symmetry in a cell of 64 atoms: the dopant on its site, with its neighbours moved out or in, with a bond broken in either of two ways, and shaken. r²SCAN then relaxed the lowest few there, each with the symmetry that it nearly had, and the best once more with no symmetry and a bond stretched. The lowest, and up to three others that might be lower at this concentration, were then relaxed in this cell. A form with less symmetry is taken only if it's lower by about 0.03 eV. In r²SCAN, a dopant whose valence differs from the replaced atom's began with a moment, and unless one is given lost it, or was lower without it. A hybrid's own relaxation, which wasn't run, might trap a carrier that this leaves free.", "site": "Ge site, beside 4 Ge", "point_group": "-43m", "keeps_the_site's_symmetry": true, "dopant's_move_ang": 0.0, "bonds_ang": ["Ge 2.624", "Ge 2.624", "Ge 2.624", "Ge 2.624"], "the_replaced_atom's_bonds_ang": ["Ge 2.458", "Ge 2.458", "Ge 2.458", "Ge 2.458"], "atoms_near_the_dopant_ang": ["Sb 0.000 0.000 0.000", "Ge -1.515 1.515 1.515", "Ge 1.515 -1.515 1.515", "Ge -1.515 -1.515 -1.515", "Ge 1.515 1.515 -1.515", "Ge 2.861 2.861 0.019", "Ge -2.861 -2.861 0.018", "Ge 2.861 0.018 2.861", "Ge -0.019 -2.861 2.861", "Ge -2.861 0.018 -2.861", "Ge -0.019 2.861 -2.861", "Ge 0.018 2.861 2.861", "Ge -2.861 -0.019 2.861", "Ge -2.861 2.861 -0.019", "Ge 0.019 -2.861 -2.861", "Ge 2.861 -0.019 -2.861", "Ge 2.861 -2.861 -0.019"]}, "lattice_strain": {"method": "r²SCAN in VASP 6.6.1 (our patched build): the doped cell's stress, less the undoped cell's and corrected for the plane waves' cutoff and the forces left on its atoms, over the host's stiffness. This is the strain that would free the cell, to first order, averaged over the dopant's orientations. It includes the free carriers' own effect. The bands below are at the undoped lattice, and the gap's further change is the undoped host's under this strain, in r²SCAN.", "known_error": "Against measured lattices, for 17 dopants in Si, Ge, diamond, GaAs, GaSb and two oxides, the median error in the strain over the dopants' density was 0.25 Å³, or 9%, with every sign right, which passed our check. In those oxides, Nb's in SrTiO₃ was 1% too large, and Sn's in In₂O₃ 37% too small. It has no layered host. ", "mean_linear_strain_percent": 0.481, "linear_strain_over_the_dopants'_density_ang3": 5.94, "gap's_further_change_eV": -0.049}, "bands": {"method": "Each method is a self-consistent run in VASP 6.6.1 (our patched build) on the structure above, with a Gaussian smearing of 0.08 eV and no spin–orbit coupling. Our own script unfolds its orbitals by projecting them on the host's Bloch states. A doped cell's band edge is where most of the weight of the host's edge state has gone, so the dopant's own states may lie in the gap beyond it. Where the dopant splits degenerate states, an edge or valley is the mean of those that fold onto one k-point of the cell. Changes are from the same cell with no dopant, and an edge's own shift is against the mean potential at the cores of the host's atoms beyond the dopant's neighbours. A share on an atom is that of the weight within all the atoms' spheres. Carriers count as free where over half of their orbital (or 35%, if that gives a whole number of them) lies on the host's few states nearest the edge, or nearly all on its nearest dozen, and the edge itself holds some. Two filled orbitals that share one such state evenly count as one. The plane waves reach 330 eV, with the PAW files Ge_GW and Sb_GW. The undoped host's Fermi surface for that many carriers comes from fine k-meshes of its primitive cell, in the same method, at 0 K, and gives the rigid bands' values. The unfolded band's shift and slope at 4 pairs of k-points then give the values with the dopant, and those with the same carriers in a uniform background in its place. Those points lie away from the array's Bragg planes, on HSE06's surface for the nearest of 0.5, 1, 2 or 3 carriers in the cell. An ordered array also slows an orbital just by mixing in the host's states that it folds nearby, as a random alloy wouldn't. So the slope is divided by that which the same mixture of up to 14 of the nearest would have in the rigid bands. The Fermi level and the edges keep the array's repulsion between those states, except among nearly level ones, whose mean is taken. The optical mass is ne²/ε₀ωp², with ωp unscreened, so a measured plasma edge lies lower by about √ε∞. It has no enhancement by phonons. None of these functionals has the carriers' dynamical screening, which narrows a real doped crystal's gap, and only the hybrid has part of their exchange. The absorption edge is the lowest vertical transition that the carriers don't block, whether or not it's allowed, with no excitons or band tails. The band that holds no carriers is taken to shift as its edge does. The array folds host states near the conduction edge onto each other, and the dopant's self-consistent potential mixes them. The scattering potential is the root-mean-square matrix element between those that first become nearly level, about 0.25 eV from the edge and 0.64 Å⁻¹ apart, times the cell's volume. Where a second band is nearly level at the same wavevector, the mean includes the element with it too, which may be zero by symmetry. In the Born approximation the rate of scattering between them goes as its square. It isn't a mobility, and says nothing of scattering between other states. It's left out where the dopant mixes them strongly with further levels.", "known_error": "The masses missed our check against measured plasma energies: for 10 pairs of host and dopant, HSE06's median error was 32%, and the meta-GGAs' 19 to 34%. In HSE06, Mo in In₂O₃ got no mass, and counts as a miss. P in Ge was within 1%, Sn in In₂O₃ about 10% too light, C in GaAs 45% too heavy, and Nb in SrTiO₃ 65% too light. Two labs' masses for Al in ZnO themselves differ by a factor of 1.8. The rise of the absorption edge, or of the Fermi level over the valence edge, missed our check: for 10 donors in oxides and GaN, HSE06's was always above the measured one, by a median of 0.24 eV, or 82%, and the meta-GGAs' by 0.23 to 0.29 eV. It had the right order in 39 of the 41 pairs of one lab's samples that differ by over 0.05 eV. The gap's narrowing by carriers missed our check: for Si in β-Ga₂O₃ and Zn in GaAs, HSE06 gave only about 12% of that inferred from measurements, and the meta-GGAs about 5%. In our tests on F in ZnO and Al in Si, a cutoff of 620 eV with finer grids moved the meta-GGAs' change of gap, Fermi level and mass by at most 1%. For Al in 54 atoms of Si, a finer k-mesh moved HSE06's by 3%, 1% and under 1%. The array's shape matters. For 147 dopants in two shapes of cell, scaled to one concentration, r²SCAN's change of gap differed by a median of 0.012 eV (28% of it), and for one in ten by over 0.04 eV, or more than its own size. Between two shapes of cell, for 120 donors and acceptors in r²SCAN, the dopant's effect on the Fermi level differed by a median of 0.006 eV (2% of its depth), and for one in ten by over 0.04 eV (9%). Its effect on the mass differed by under 4% of the mass for nine in ten. ", "HSE06, a screened hybrid": {"k_mesh": "2×2×2, through Γ", "spin": "It was run without spin.", "outcome": "Each dopant gives 1 free electron to the host's conduction band, or 8.1×10²⁰ cm⁻³.", "undoped_gap_eV": 0.752, "gap_change_eV": -0.028, "conduction_edge": {"shift_eV": -0.098, "weight_kept_percent": 99, "on_the_dopant_percent": 3.5}, "valence_edge": {"shift_eV": -0.07, "weight_kept_percent": 99, "on_the_dopant_percent": 2.7}, "next_valleys": [{"band": "conduction", "at": "Γ", "from_the_edge_when_undoped_eV": -0.035, "change_eV": 0.019}, {"band": "conduction", "at": "0.81 of the way from Γ to X", "from_the_edge_when_undoped_eV": 0.318, "change_eV": -0.002}], "free_electrons": {"with_the_dopant": {"fermi_level_above_the_conduction_edge_eV": 0.428, "fermi_level_above_the_valence_edge_eV": 1.151, "absorption_edge's_rise_eV": 0.45, "optical_mass_in_electron_masses": 0.174, "unscreened_plasma_energy_eV": 2.53}, "undoped_in_a_uniform_background": {"gap_change_eV": -0.035, "fermi_level_above_the_conduction_edge_eV": 0.435, "absorption_edge's_rise_eV": 0.451, "optical_mass_in_electron_masses": 0.173, "unscreened_plasma_energy_eV": 2.54}, "undoped_with_rigid_bands": {"fermi_level_above_the_conduction_edge_eV": 0.428, "absorption_edge's_rise_eV": 0.479, "optical_mass_in_electron_masses": 0.175, "unscreened_plasma_energy_eV": 2.53, "states_at_the_fermi_level_per_eV_cm3": 5e+21}}, "band_at_the_fermi_surface": {"slope_over_the_undoped_band's": 1.0, "at_each_pair_of_k_points": [1.0, 1.0, 1.01, 1.01], "with_only_the_seven_nearest_put_down_to_the_array": 1.0, "with_the_array's_own_slowing": 0.98, "weight_kept_percent": 97, "on_the_dopant_percent": 4.5, "mostly_in_its_shell": "s", "on_the_replaced_atom_when_undoped_percent": 1.9}, "notes": ["In this method the undoped conduction band has another state 0.03 eV further into the gap than the edge that is followed, and so a narrower gap than is given."]}, "r²SCAN, a meta-GGA": {"k_mesh": "6×6×6, through Γ", "spin": "It was run without spin.", "outcome": "Each dopant gives 1 free electron to the host's conduction band, or 8.1×10²⁰ cm⁻³.", "undoped_gap_eV": 0.448, "gap_change_eV": -0.001, "conduction_edge": {"shift_eV": -0.061, "weight_kept_percent": 99, "on_the_dopant_percent": 3.3}, "valence_edge": {"shift_eV": -0.06, "weight_kept_percent": 99, "on_the_dopant_percent": 2.7}, "next_valleys": [{"band": "conduction", "at": "Γ", "from_the_edge_when_undoped_eV": -0.062, "change_eV": 0.023}, {"band": "conduction", "at": "0.81 of the way from Γ to X", "from_the_edge_when_undoped_eV": 0.346, "change_eV": -0.019}], "free_electrons": {"with_the_dopant": {"fermi_level_above_the_conduction_edge_eV": 0.424, "fermi_level_above_the_valence_edge_eV": 0.871, "absorption_edge's_rise_eV": 0.5, "optical_mass_in_electron_masses": 0.175, "unscreened_plasma_energy_eV": 2.53}, "undoped_in_a_uniform_background": {"gap_change_eV": -0.008, "fermi_level_above_the_conduction_edge_eV": 0.432, "absorption_edge's_rise_eV": 0.501, "optical_mass_in_electron_masses": 0.174, "unscreened_plasma_energy_eV": 2.53}, "undoped_with_rigid_bands": {"fermi_level_above_the_conduction_edge_eV": 0.436, "absorption_edge's_rise_eV": 0.513, "optical_mass_in_electron_masses": 0.175, "unscreened_plasma_energy_eV": 2.53, "states_at_the_fermi_level_per_eV_cm3": 5e+21}, "rigid_bands'_change_with_spin_orbit_coupling": {"fermi_level's_depth_eV": 0.0, "optical_mass_percent": 0}}, "band_at_the_fermi_surface": {"slope_over_the_undoped_band's": 1.0, "at_each_pair_of_k_points": [1.0, 1.0, 1.0, 1.0], "with_only_the_seven_nearest_put_down_to_the_array": 1.0, "with_the_array's_own_slowing": 0.98, "weight_kept_percent": 98, "on_the_dopant_percent": 4.4, "mostly_in_its_shell": "p", "on_the_replaced_atom_when_undoped_percent": 1.9}, "scattering_potential_for_electrons_eV_ang3": 16.0, "notes": ["In this method the undoped conduction band has another state 0.06 eV further into the gap than the edge that is followed, and so a narrower gap than is given."]}, "TASK, a meta-GGA made for band gaps": {"k_mesh": "6×6×6, through Γ", "spin": "It was run without spin.", "outcome": "Each dopant gives 1 free electron to the host's conduction band, or 8.1×10²⁰ cm⁻³.", "undoped_gap_eV": 0.785, "gap_change_eV": -0.009, "conduction_edge": {"shift_eV": -0.074, "weight_kept_percent": 99, "on_the_dopant_percent": 3.4}, "valence_edge": {"shift_eV": -0.064, "weight_kept_percent": 99, "on_the_dopant_percent": 2.6}, "next_valleys": [{"band": "conduction", "at": "Γ", "from_the_edge_when_undoped_eV": -0.077, "change_eV": 0.029}, {"band": "conduction", "at": "0.81 of the way from Γ to X", "from_the_edge_when_undoped_eV": 0.439, "change_eV": -0.027}], "free_electrons": {"with_the_dopant": {"fermi_level_above_the_conduction_edge_eV": 0.443, "fermi_level_above_the_valence_edge_eV": 1.219, "absorption_edge's_rise_eV": 0.535, "optical_mass_in_electron_masses": 0.17, "unscreened_plasma_energy_eV": 2.56}, "undoped_in_a_uniform_background": {"gap_change_eV": -0.014, "fermi_level_above_the_conduction_edge_eV": 0.451, "absorption_edge's_rise_eV": 0.539, "optical_mass_in_electron_masses": 0.169, "unscreened_plasma_energy_eV": 2.57}, "undoped_with_rigid_bands": {"fermi_level_above_the_conduction_edge_eV": 0.458, "absorption_edge's_rise_eV": 0.559, "optical_mass_in_electron_masses": 0.17, "unscreened_plasma_energy_eV": 2.56, "states_at_the_fermi_level_per_eV_cm3": 3.9e+21}}, "band_at_the_fermi_surface": {"slope_over_the_undoped_band's": 1.0, "at_each_pair_of_k_points": [1.0, 1.0, 1.0, 1.0], "with_only_the_seven_nearest_put_down_to_the_array": 1.0, "with_the_array's_own_slowing": 0.98, "weight_kept_percent": 98, "on_the_dopant_percent": 4.6, "mostly_in_its_shell": "s", "on_the_replaced_atom_when_undoped_percent": 1.9}, "scattering_potential_for_electrons_eV_ang3": 18.0, "notes": ["In this method the undoped conduction band has another state 0.08 eV further into the gap than the edge that is followed, and so a narrower gap than is given."]}, "LAK, a meta-GGA made for gaps and bonding": {"k_mesh": "6×6×6, through Γ", "spin": "It was run without spin.", "outcome": "Each dopant gives 1 free electron to the host's conduction band, or 8.1×10²⁰ cm⁻³.", "undoped_gap_eV": 0.754, "gap_change_eV": -0.009, "conduction_edge": {"shift_eV": -0.066, "weight_kept_percent": 99, "on_the_dopant_percent": 3.8}, "valence_edge": {"shift_eV": -0.057, "weight_kept_percent": 99, "on_the_dopant_percent": 2.7}, "next_valleys": [{"band": "conduction", "at": "Γ", "from_the_edge_when_undoped_eV": 0.032, "change_eV": 0.017}, {"band": "conduction", "at": "0.81 of the way from Γ to X", "from_the_edge_when_undoped_eV": 0.3, "change_eV": -0.014}], "free_electrons": {"with_the_dopant": {"fermi_level_above_the_conduction_edge_eV": 0.39, "fermi_level_above_the_valence_edge_eV": 1.135, "absorption_edge's_rise_eV": 0.362, "optical_mass_in_electron_masses": 0.187, "unscreened_plasma_energy_eV": 2.44}, "undoped_in_a_uniform_background": {"gap_change_eV": -0.008, "fermi_level_above_the_conduction_edge_eV": 0.397, "absorption_edge's_rise_eV": 0.37, "optical_mass_in_electron_masses": 0.187, "unscreened_plasma_energy_eV": 2.45}, "undoped_with_rigid_bands": {"fermi_level_above_the_conduction_edge_eV": 0.399, "absorption_edge's_rise_eV": 0.38, "optical_mass_in_electron_masses": 0.187, "unscreened_plasma_energy_eV": 2.44, "states_at_the_fermi_level_per_eV_cm3": 5.4e+21}}, "band_at_the_fermi_surface": {"slope_over_the_undoped_band's": 1.0, "at_each_pair_of_k_points": [1.0, 1.0, 1.0, 1.0], "with_only_the_seven_nearest_put_down_to_the_array": 1.0, "with_the_array's_own_slowing": 0.98, "weight_kept_percent": 97, "on_the_dopant_percent": 4.8, "mostly_in_its_shell": "s", "on_the_replaced_atom_when_undoped_percent": 1.9}}, "agreement": "The methods agree on the number of free carriers. At the undoped lattice the gap narrows in HSE06, and changes by no more than 0.01 eV in r²SCAN, TASK and LAK. Against the rigid bands', the optical mass changes by no more than 8% in HSE06, r²SCAN, TASK and LAK."}, "run_times": ["PBEsol relaxation of a doped cell in VASP, 6 runs (64 atoms): 191 to 329 s each on 8 vCPUs (AMD EPYC).", "r²SCAN relaxation of a doped cell in VASP (64 atoms): 533 s on 16 vCPUs (AMD EPYC).", "r²SCAN relaxation of a doped cell in VASP (64 atoms): 916 s on 32 vCPUs (AMD EPYC).", "r²SCAN relaxation of a doped cell in VASP (54 atoms): 389 s on 8 vCPUs (AMD EPYC).", "r²SCAN bands of the doped cell in VASP (54 atoms): 673 s on 16 vCPUs (AMD EPYC).", "r²SCAN stress of the doped cell in VASP (54 atoms): 1,124 s on 16 vCPUs (AMD EPYC).", "r²SCAN stress of the undoped cell in VASP (54 atoms): 548 s on 16 vCPUs (Intel Xeon).", "r²SCAN bands of the undoped cell in VASP (54 atoms): 566 s on 16 vCPUs (AMD EPYC).", "r²SCAN bands of the undoped cell with carriers in a uniform background in VASP (54 atoms): 656 s on 16 vCPUs (AMD EPYC).", "TASK bands of the doped cell in VASP (54 atoms): 683 s on 16 vCPUs (AMD EPYC).", "TASK bands of the undoped cell in VASP (54 atoms): 550 s on 16 vCPUs (AMD EPYC).", "TASK bands of the undoped cell with carriers in a uniform background in VASP (54 atoms): 421 s on 16 vCPUs (Intel Xeon).", "LAK bands of the doped cell in VASP (54 atoms): 634 s on 16 vCPUs (AMD EPYC).", "LAK bands of the undoped cell in VASP (54 atoms): 902 s on 16 vCPUs (AMD EPYC).", "LAK bands of the undoped cell with carriers in a uniform background in VASP (54 atoms): 1,071 s on 16 vCPUs (AMD EPYC).", "HSE06 bands of the doped cell in VASP (54 atoms): 2,261 s on 32 vCPUs (AMD EPYC).", "HSE06 bands of the undoped cell in VASP (54 atoms): 1,651 s on 32 vCPUs (AMD EPYC).", "HSE06 bands of the undoped cell with carriers in a uniform background in VASP (54 atoms): 1,525 s on 32 vCPUs (AMD EPYC)."]}